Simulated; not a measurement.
{"formula": "Y3Pd4Sn", "space_group": "Pm", "property": "plasma frequency and Fermi velocity", "method": {"name": "r²SCAN", "program": "The DFT code and BoltzTraP2 26.3.1", "known_error": "In our tests on 28 metals, its plasma frequencies missed the measured ones by 13% in the median and were mostly too high, most of all in the magnets Fe and FeSn, at 1.7 and 2.6 times the measured."}, "notes": ["BoltzTraP2 interpolated the bands from 888 irreducible k-points. The sums over the Fermi surface are at 300 K, without spin–orbit coupling. The plasma frequency is Drude's, unscreened. All electrons are taken to have one mean free path λ, which isn't calculated. Correlations that make electrons heavier are left out."], "values": {"plasma_frequency_eV": 3.39, "rms_fermi_velocity_1e5_m_per_s": 4.22, "resistivity_times_mean_free_path_1e-16_ohm_m2": 19.5, "lowest_plasma_frequency_eV": 2.73, "highest_plasma_frequency_eV": 3.78, "resistivity_times_mean_free_path_along_best_axis_1e-16_ohm_m2": 16.0, "resistivity_times_mean_free_path_along_worst_axis_1e-16_ohm_m2": 26.4}, "structure": {"cell": {"a": 5.441, "b": 4.528, "c": 6.857, "beta": 90.93}, "sites": [["Y", "1a", 0, 0, 0], ["Y", "1a", 0.2121, 0, 0.4966], ["Y", "1b", 0.5049, 0.5, 0.866], ["Pd", "1a", 0.5217, 0, 0.1591], ["Pd", "1a", 0.7061, 0, 0.6182], ["Pd", "1b", 0.005, 0.5, 0.7106], ["Pd", "1b", 0.2096, 0.5, 0.227], ["Sn", "1b", 0.7208, 0.5, 0.352]], "relaxed_in": "r²SCAN", "starting_structure": "a calculated one from the Open Quantum Materials Database"}, "ground_state": {"method": "r²SCAN", "program": "dft", "energy_above_hull_meV_per_atom": 86, "magnetic_order": "none"}, "notes_on_the_results": {"notes": ["The plasma frequency is 3.78 eV at 17° from the normal to the ab plane, 3.55 along b and 2.73 at 17° from a, with a root mean square of 3.39. On their own k-mesh, these sums have 0.52 states per eV and atom at the Fermi level.", "The resistivity times λ is 16.0 × 10⁻¹⁶ Ω m² at 16° from the normal to the ab plane, 18.6 along b and 26.4 at 16° from a, with a harmonic mean of 19.5."]}, "run_times": {"this_property": ["r²SCAN single point with band energies, 5 runs (8 atoms, 240 k-points): from 13 s (bands at 124 k-points) to 29 s (bands at 320 k-points) on 16 vCPUs, summing to 97 s.", "BoltzTraP2, band interpolation and Boltzmann transport, 3 runs (8 atoms): from 4 s (4 bands, 124 irreducible k-points) to 8 s (5 bands, 888 irreducible k-points) on 4 vCPUs (AMD EPYC), summing to 17 s.", "Together these used 27 vCPU-minutes."]}}